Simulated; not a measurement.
{"formula": "VNi14Ga", "space_group": "P4/mmm", "property": "magnetocrystalline anisotropy and orbital moments", "method": {"name": "r²SCAN with spin–orbit coupling, in the projected form, by second variation, summed by tetrahedra, without the spins' canting", "program": "dft", "known_error": "On 20 ferromagnetic metals in our tests, given their measured structures and orders, it had the measured easy direction for 16 and the anisotropy constant within a factor of two for 10, but another order can reverse its sign. r²SCAN has no unique form for spins that can tilt. On 60 random magnets with small cells, in the DFT code but with smearing, older PAW data and coarser k-meshes, the spin–orbit part in its multicollinear form, which we trust less, differed from the projected form's by a median of 21%, and had the other sign for 6."}, "notes": ["The anisotropy field is 2K/M, the magnetic hardness is √(K/μ₀M²), and the bound on the energy product is for a coercivity as large as that field.", "The anisotropy is for 0 K, and includes the dipolar energy. We haven't tested the orbital moments against measurements.", "The remaining notes are on the crystal's structure and ground state.", "r²SCAN can give a metal moments that are too large, or that the real one lacks, and can choose the wrong order."], "values": {"anisotropy_constant_MJ_per_m3": 0.53, "anisotropy_energy_meV_per_magnetic_atom": 0.044, "easy_axis": "c", "direction_is_clear_of_the_k_point_error": true, "anisotropy_field_T": 3.0, "magnetic_hardness_parameter": 1.83, "bound_on_the_energy_product_kJ_per_m3": 40, "spin_magnetisation_T": 0.45, "orbital_moments_μB": {"spins along c": {"V": -0.015, "Ni1": 0.072, "Ni2": 0.079, "Ni3": 0.043, "Ni4": 0.012, "Ni5": 0.034}, "spins along a": {"V": -0.007, "Ni1": 0.077, "Ni2": 0.076, "Ni3": 0.049, "Ni4": 0.015, "Ni5": 0.03}}}, "structure": {"cell": {"a": 4.962, "c": 6.991}, "sites": [["V", "1a", 0, 0, 0], ["Ni", "1b", 0, 0, 0.5], ["Ni", "1d", 0.5, 0.5, 0.5], ["Ni", "2e", 0, 0.5, 0.5], ["Ni", "2f", 0, 0.5, 0], ["Ni", "8r", 0.2484, 0.2484, 0.2528], ["Ga", "1c", 0.5, 0.5, 0]], "relaxed_in": "r²SCAN", "starting_structure": "a calculated one from the Alexandria database"}, "ground_state": {"method": "r²SCAN", "program": "dft", "energy_above_hull_meV_per_atom": 40, "magnetic_order": "ferrimagnetic"}, "notes_on_the_results": {"notes": ["In the calculated order, spins are parallel out to 2.47 Å, and opposed in all of the Ni5–V pairs at 2.48 Å and in none of the Ni5–Ni5 pairs at 2.50 Å. That leaves out the Ni atoms with smaller moments. An element's sites are numbered as they come in the structure. The real crystal's pattern can be another.", "Spin–orbit coupling is added to the collinear state by second variation. In r²SCAN the spin moments within atomic spheres are V −0.71, Ni1 1.00, Ni2 0.79, Ni3 0.75, Ni4 0.28, Ni5 0.54 μB. The magnetic atoms are taken to be those of V, Ni1, Ni2, Ni3 and Ni5.", "The easy axis is c. Spins at right angles to it, along a, cost 0.044 meV per magnetic atom more, so K = 0.53 MJ/m³, to within about 0.11 from the k-points and how they are summed.", "In meV per magnetic atom, the energy along a less that along c is made of +0.0292 from spin–orbit coupling in second variation with smearing, +0.0176 from removing the smearing and −0.0026 from the dipolar fields between the atoms (without a sample's shape). Half the change in each element's spin–orbit energy is V +0.0002, Ni +0.0276, Ga +0.0009. That splits what two elements cause together equally between them, and would add up to the first part if second order were exact. The shares leave out what removing the smearing adds, so they are at best a rough guide to which element causes the anisotropy.", "Orbital moments are means over a site's atoms, projected on orthogonalised (Löwdin) atomic orbitals, in second variation, and positive where parallel to the atom's spin.", "The dipolar part is summed over the spin density of the run without spin–orbit coupling. It leaves out each atom's field on itself, taking an atom to be all the points that lie nearest to it.", "In its projected form, r²SCAN sees the spin density only along the direction that is being tested, so a tilt of the spins away from that direction has no exchange field. Symmetry lets the spins cant when they lie along some of these directions. The projected form leaves out the energy of that canting, which can exceed the whole anisotropy, and reverse its sign.", "The finest k-mesh has 5,832 points. The directions' energies are summed on it by tetrahedra, which have no smearing but converge more slowly with the k-mesh. The density, the spin and orbital moments and the elements' shares have a Gaussian smearing of 0.1 eV. The PAW data and the cutoff, of 528 eV, are the defaults of the DFT code."]}, "run_times": {"this_property": ["r²SCAN single point (16 atoms, 216 k-points, spin-polarised): 18 s on 8 vCPUs (Intel Xeon).", "NumPy and SciPy, dipolar sum over the spin density: 4 s on 8 vCPUs (Intel Xeon).", "r²SCAN single point with force-theorem magnetic anisotropy, continued from the converged state, 2 runs (16 atoms, 216 k-points, spin-polarised): 2.5 min (1,728-point k-mesh for the non-self-consistent bands) and 6.7 min (5,832-point k-mesh for the non-self-consistent bands) on 8 vCPUs (Intel Xeon).", "Together these used 76 vCPU-minutes."]}}